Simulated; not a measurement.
{"formula": "Ti2MoSn", "space_group": "P4/mmm", "property": "surface energy and work function", "of": {"face": "(1 0 0)", "termination": "half a plane of MoSn, with 2 Ti at 1.68 Å beneath it as cut"}, "method": {"name": "r²SCAN on a slab", "program": "dft", "known_error": "In our r²SCAN tests, work functions were 0.2 eV too low on average and up to 0.7 (37 faces of 16 crystals), and five elements' mean surface energies within 21% of measurement; compounds' are untested."}, "notes": ["The surface stress is rough: in our test on one face of a metal, it went from 0.8 to 1.9 N/m with the mesh and the thickness.", "The cut leaves half of one plane on each side, and a face that ends in a whole plane can have very different values.", "The slab is bare and stoichiometric. A learned potential (PET-OMat) chose its cut and starting positions, from which r²SCAN relaxed it. A reconstruction may have been missed, and no other thickness was tried.", "The values leave out spin–orbit coupling."], "caution": "Some of these results are doubtful; see the notes after them.", "values": {"surface_energy_J_per_m2": 2.06, "work_function_eV": 4.02, "tensile_surface_stress_averaged_over_directions_N_per_m": 1.5, "outer_atoms_move_out_from_slab_middle_A": {"Mo": -0.3, "Sn": -0.01}}, "structure": {"cell": {"a": 3.357, "c": 6.122}, "sites": [["Ti", "2g", 0, 0, 0.2269], ["Mo", "1c", 0.5, 0.5, 0], ["Sn", "1d", 0.5, 0.5, 0.5]], "relaxed_in": "r²SCAN", "starting_structure": "a calculated one from the Open Quantum Materials Database", "slab": {"atoms": 40, "thickness_A": 16.8, "surface_cell": {"a": 6.12, "b": 6.71, "gamma": 90.0}}}, "ground_state": {"method": "r²SCAN", "program": "dft", "energy_above_hull_meV_per_atom": 36, "magnetic_order": "none"}, "notes_on_the_results": {"notes": ["The final run, on a finer mesh than the relaxation's, leaves forces of up to 0.11 eV/Å, so the moves are rough.", "The cut breaks 19.5 Ti–Mo (2.75 Å), 19.5 Ti–Sn (2.90 Å), 9.7 Mo–Mo (3.36 Å), 9.7 Sn–Sn (3.36 Å) and 9.7 Ti–Ti (3.36 Å) bonds per nm², for the two new faces together.", "Another cut of this face gives 2.25 J/m², as the mean of its two sides.", "Another cut of this face gives 2.12 J/m².", "The remaining notes are on the crystal's structure and ground state.", "The crystal lies 36 meV per atom above another structure of this formula, one built by analogy with a form of Ti₂NbSn, in space group Cmcm."]}, "run_times": {"this_property": ["The learned potential PET-OMat, first guess at the structure, which DFT may not use (4 atoms): 10 s on 4 vCPUs (AMD EPYC).", "The learned potential PET-OMat, screening and relaxations of candidate slabs, 3 runs (at most 112 atoms): from 21 s (1 face) to 2.3 min (14 faces) on 16 vCPUs (AMD EPYC), summing to 3.2 min.", "r²SCAN relaxation in a fixed cell, 3 runs (cell with vacuum): from 25 s (12 atoms, 121 k-points, 4 steps) to 4.8 min (24 atoms, 66 k-points, 5 steps) on 4 vCPUs (AMD EPYC), summing to 6.4 min.", "r²SCAN relaxation in a fixed cell, 3 runs (cell with vacuum): from 30 s (20 atoms, 66 k-points, 5 steps) to 61 s (40 atoms, 36 k-points, 6 steps) on 16 vCPUs, summing to 2.5 min.", "r²SCAN single point, 8 runs: from 19 s (4 atoms, 3,179 k-points) to 1.9 min (8 atoms, 1,700 k-points) on 4 vCPUs, summing to 6.5 min.", "r²SCAN single point, 4 runs: from 10 s (8 atoms, 1,620 k-points) to 55 s (40 atoms, 81 k-points, cell with vacuum) on 16 vCPUs, summing to 2.4 min.", "Together these used 3.0 vCPU-hours.", "These runs were for 6 cuts of its faces together."]}}